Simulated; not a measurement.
{"formula": "CaSc2O4", "space_group": "Pnma", "property": "barrier to an ion's migration", "of": {"ion": "Ca", "charge": 2, "mechanism": "vacancy", "path": "the easiest"}, "method": {"name": "r²SCAN in a supercell, on paths from nudged elastic bands in the learned potential PET-OMat", "program": "The DFT code, with UPET 0.3.1 and ASE 3.30 for the paths", "known_error": "For doubly charged ions in crystals without moments we have compared only four barriers with measurements, which plain r²SCAN missed by 0.1 to 0.3 eV, three of them too low."}, "notes": ["The barrier is the least energy, above the lowest form of one isolated vacancy, at which the hops that were found join into an endless path. The energy to make the vacancy, its binding to other defects, and zero-point motion are left out.", "The potential's own values and the size corrections come from structures that the learned potential PET-OMat relaxed and DFT didn't. The potential was trained on PBE, and has no notion of charge.", "Each energy has its own size correction, for the strain between the defect and its periodic copies, which the potential finds in a cell of 168 atoms. By a sum over point charges, the charge's interaction with its copies makes the barrier too high by about 0.9 eV divided by the static permittivity, which wasn't calculated.", "Within one search, any second potential only recalculates the energies, with no atom moved, and its figures aren't given here.", "The search follows a limited number of forms and hops, and can miss a lower path.", "Fixed settings of the search for hops, unless a run says otherwise: BFGS relaxes the defect's forms to 0.015 eV/Å or for 150 steps, whichever comes first. A band starts with 5 to 9 images between its ends, and has springs of 1 eV/Å² and the improved tangent. FIRE moves it to 0.3 eV/Å or for 25 steps, and then, with its top image climbing and looser limits for the others, to 0.04 eV/Å or for 80 steps. A band that passes a resting place is split there. A top image that hasn't settled is then moved on its own, by BFGS. A hop is given up if its ends relax to other places, if over 0.12 eV/Å is left on its top image, or if an atom jumps over 2.2 Å between images. In a larger cell BFGS relaxes each form and saddle to 0.01 eV/Å or for 110 steps, with a saddle kept from moving along its band. Any band still running 120 minutes into the search is stopped, and so is any relaxation at 180 minutes.", "Fixed settings of DFT's correction of a hop: it takes up to 10 quasi-Newton steps, which start from the potential's force constants and move no atom over 0.2 Å. They end once the next is predicted to change the energy by under 0.02 eV, or 0.06 after the last that is allowed, and that change is added. A saddle whose first forces reach 0.15 eV/Å (rms) is also tested by a step off it, if any step is left.", "The remaining notes are on the crystal's structure and ground state.", "The gap in r²SCAN is typically 20 to 30% too narrow, by our tests."], "values": {"barrier_eV": 0.82, "path_crosses_the_crystal": "along b", "hops_calculated_in_DFT": [{"between": "two Ca sites", "length_Å": 3.14, "direction": "along b", "saddle_above_the_lowest_form_eV": 0.82}], "neighbours_of_the_moving_ion": {"at_the_limiting_saddle": "3 O at 2.11 to 2.20 Å, 4 more O at 2.89 to 3.06 Å and 7 Sc at 3.16 to 3.66 Å", "nearest_other_atom_there": "Sc at 3.71 Å", "nearest_O_there_had_they_not_moved": "1.81 to 2.01 Å", "nearest_O_when_it_is_on_its_lattice_site": "8 at 2.41 to 2.64 Å"}, "size_correction_in_the_barrier_eV": -0.14, "by_the_learned_potential_alone": {"barrier_eV": 0.86, "energies_along_the_limiting_hop_without_size_correction_eV": [0.0, 0.31, 0.79, 1.0, 0.78, 0.3, 0.0], "limiting_hop_bows_by_Å": 0.2}}, "structure": {"cell": {"a": 9.44, "b": 3.138, "c": 11.095}, "sites": [["Ca", "4c", 0.2443, 0.25, 0.1527], ["Sc", "4c", 0.0701, 0.25, 0.3876], ["Sc", "4c", 0.0802, 0.25, 0.893], ["O", "4c", 0.08, 0.25, 0.5756], ["O", "4c", 0.2923, 0.25, 0.8281], ["O", "4c", 0.3765, 0.25, 0.524], ["O", "4c", 0.4781, 0.25, 0.284]], "relaxed_in": "r²SCAN", "starting_structure": "a measured one from the Crystallography Open Database"}, "ground_state": {"method": "r²SCAN", "program": "dft", "energy_above_hull_meV_per_atom": 0, "magnetic_order": "none"}, "notes_on_the_results": {"notes": ["The supercell has 84 atoms and repeats every 9.4 Å, with the crystal's lattice held. The vacancy is made by removing Ca²⁺, against a uniform background charge, so no polaron goes with it. PET-MAD was tried first, but didn't reach the saddle of a hop that might decide the barrier.", "On the potential's vacancy and saddle, r²SCAN found forces of 0.08 eV/Å (rms). Relaxing them in r²SCAN moved atoms by up to 0.06 Å. That took 1 step for the vacancy and 3 steps for the saddle.", "No barrier is given for all three directions, since the search in the learned potential found no path in all three directions among the hops of up to 6.3 Å that it screened. It dropped 4 of those, for lying over about 5 eV halfway or for sliding to another resting place. Longer hops weren't tried."]}, "run_times": {"this_property": ["The learned potential PET-MAD, relaxations and nudged elastic bands for a vacancy's hops (83 atoms, at least 1 path, minima and saddles relaxed again with 167 atoms): 15 min on 16 vCPUs (AMD EPYC).", "The learned potential PET-OMat, relaxations and nudged elastic bands for a vacancy's hops (83 atoms, at least 1 path, minima and saddles relaxed again with 167 atoms): 82 s on 16 vCPUs (Intel Xeon).", "The learned potential PET-OMat, finite-difference Hessian to precondition DFT's steps, 2 runs (83 atoms): 41 to 42 s each on 4 vCPUs (Intel Xeon).", "r²SCAN single point, 6 runs (83 atoms, 1 k-point, charged cell): 23 to 37 s each on 4 vCPUs, summing to 3.1 min.", "Together these used 4.6 vCPU-hours."]}}